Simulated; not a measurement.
{"formula": "BiZrSbO6", "space_group": "P-31c", "property": "large polarons", "method": {"name": "r²SCAN, by Fröhlich's model and Feynman's solution of it, from the band masses, the Born charges and the vibrations at Γ", "program": "dft", "known_error": "In our tests on six simple semiconductors and halides, the electrons' coupling lay within 20% of the value that follows from measurements in five (listed by Devreese, arXiv:cond-mat/0004497) and was half of it in CuCl (whose measured phonon we took from memory), and holes, edges of d or f bands and compounds of Pb, Bi or Po weren't tested."}, "notes": ["Spin–orbit coupling is left out. Where an edge is made of the levels of Bi or Sb, other than s levels, it can change that carrier's mass severalfold, and the other values change with the mass.", "Masses are in electron masses, at the polar phonons' energy from each band edge, and α is the Fröhlich coupling. The model leaves out short-range forces, which can trap a carrier whatever its α.", "The remaining notes are on the crystal's structure and ground state.", "With spin–orbit coupling a gap in r²SCAN is usually too narrow, so it needn't be nearer the real one than the gap without."], "structure": {"cell": {"a": 5.432, "c": 9.808}, "sites": [["Bi", "2b", 0, 0, 0], ["Zr", "2c", "1/3", "2/3", 0.25], ["Sb", "2d", "2/3", "1/3", 0.25], ["O", "12i", 0.0157, 0.3717, 0.6389]], "relaxed_in": "r²SCAN", "starting_structure": "a calculated one from the Alexandria database"}, "values": {"electron_frohlich_coupling": 2.12, "electron_polaron_binding_meV": 125, "electron_polaron_mass_m_e": 0.77, "hole_frohlich_coupling": 2.28, "hole_polaron_binding_meV": 135, "hole_polaron_mass_m_e": 0.94, "mean_longitudinal_polar_phonon_meV": 57}, "ground_state": {"method": "r²SCAN", "program": "dft", "energy_above_hull_meV_per_atom": 89, "magnetic_order": "none"}, "notes_on_the_results": {"notes": ["ε∞ is 4.84 and ε₀ is 40.7, and 1/ε∞ − 1/ε₀, as a mean over directions, is 0.182. The longitudinal polar modes that screen most lie between 17 and 84 meV. One mean stands for them only roughly.", "Electrons, at Γ: the conductivity mass is 0.50, and α uses ⟨√m⟩² = 0.52. Summed over the polar modes, α is 2.12, and with a mean phonon of 57 meV the length √(ħ/2mω) is 11.4 Å. The polaron is bound by 125 meV, and its mass is 0.77.", "Holes, at Γ: the conductivity mass is 0.60, and α uses ⟨√m⟩² = 0.60. Summed over the polar modes, α is 2.28, and with a mean phonon of 57 meV the length √(ħ/2mω) is 10.5 Å. The polaron is bound by 135 meV, and its mass is 0.94.", "The remaining notes are on the crystal's structure and ground state.", "Without spin–orbit coupling, a wide gap in r²SCAN of an oxide of Bi is typically within about 10% of the measured edge of absorption."]}, "run_times": {"this_property": ["r²SCAN DFPT Γ-point phonons, permittivity and Born charges with their ground state (18 atoms, 75 k-points, further k-points of its own for the field's response): 57 s on 16 vCPUs (Intel Xeon).", "r²SCAN single point with band energies (18 atoms, 48 k-points, bands at 56 k-points): 5 s on 16 vCPUs (AMD EPYC).", "Together these used 17 vCPU-minutes."]}}